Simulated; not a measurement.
{"property": "capture of carriers at a defect's level", "host": "α-quartz SiO₂", "formula": "SiO2", "space_group": "P3_221", "defect": "B on a site of Si next to C on a site of Si", "symbol": "B_Si–C_Si", "level": "(+1/0)", "method": "Every value is calculated by DFT, and not measured, in our plane-wave PAW DFT code. Each is under its method's name: the screened hybrid HSE06; DD-r²SCAN, which is r²SCAN with a share of 1/ε∞ = 0.417 of unscreened exact exchange; the middle-range hybrid HISS; or plain r²SCAN, whose gap is too narrow. The cell has 144 sites, on r²SCAN's lattice, with one mean-value k-point and smooth cutoffs centred on 510 eV (HSE06 and HISS) and 540 eV (DD-r²SCAN and r²SCAN). Each charge's start came from a search of many sites, shapes and spins in r²SCAN and HSE06, on an earlier build. HSE06 relaxed those starts. To find two states that a downhill path joins, one charge's structure is then given the other charge and relaxed. Each method relaxed both states at those spins, and followed each along the line through the minima, with closed shells kept unpolarised. Lower electronic states were searched for at both minima's structures, and not at the other points. The points take a looser SCF tolerance than the default, which moved a test's energy by under 0.2 meV. Where the carrier leaves its orbital on the defect, the difference of the two curves is extended as a straight line. Levels have Kumagai and Oba's correction (Phys. Rev. B 89, 195205), and count from that method's own band edges. The ions beyond the cell are added, as a second vibration that a point charge displaces, to the relaxation energies, Huang–Rhys factors, light, barriers and cross-sections. Cross-sections follow Alkauskas, Yan and Van de Walle (Phys. Rev. B 90, 075202), on each method's anharmonic curves. All take HSE06's electron–phonon coupling with the bands within 26 meV of the edge, uncorrected for the cell's charge, and a point charge's Sommerfeld factor at HSE06's harmonic mean mass. That analysis is by our own code. There is no spin–orbit coupling, dispersion term, vibrational entropy or narrowing of the gap by vibrations.", "lab_check": {"result": "This kind missed most of the marks that were set before it was compared with measurements. Only its levels passed. The figures are HSE06's, mostly for Si, Ge and GaN, and no gate oxide or silicon nitride was checked.", "levels": "Passed in HSE06 and DD-r²SCAN, and missed in the other two. 55 of 57 were found, and missed by 0.13 eV on average (10% of the gap), and by up to 0.67. DD-r²SCAN's missed by 0.13, HISS's by 0.18 and r²SCAN's by 0.28. Differences within a host missed by 0.14 eV, which is 90% of their mean size, though those over 0.2 eV had the right sign in 93% of pairs. The only three in oxides (Ga₂O₃ and ZnO) were all about 0.4 eV too shallow (34 to 71% of their depth). HSE06's gaps of GaN and AlN are 8% too narrow, and the other hybrids' 5 to 16% too wide. Oxides' gaps may be further off.", "relaxation_energies": "Missed. 20 were too large by 0.17 eV on average (53% of the measured mean), as an offset and not a factor, and the other hybrids' were larger still. In GaN about 0.07 eV of that comes from how the measured ones are defined. Changes within a host were good to 28%, and those over 0.1 eV had the right sign in 96% of pairs. Ten phonon energies were 37% too low, largely as they leave out the ions beyond the cell.", "light": "Missed. All 16 energies were too low, by 0.45 eV on average (17%; DD-r²SCAN's missed by 12% and HISS's by 11%) and by up to 1.3 in ZnO, though changes over 0.2 eV within a host all had the right sign. Ten widths in GaN were within 11% on average, but their order was unreliable.", "cross_sections": "Missed badly. 30 of 44 got a value. The 16 that release under three times their relaxation energy were off by a median factor of 10, and by up to 10⁵. The other 14 were off by a median factor of about 6,000, and by up to 10¹⁰ or more, nearly all too low, as were all 7 at attractive centres.", "barriers": "Missed. The cross-sections' own had a value for only 11, which missed by 0.02 eV on average, or as much as their size. Of the 16 classical barriers on the curves, 8 were under 0.1 eV, and the rest were 0.12 to 2.3 eV. So a high barrier or a small cross-section here doesn't show that the real capture is slow."}, "known_error": "A random sample, of 69 levels of 25 defects, was repeated in HSE06 in a cell about twice as large, at one k-point. In gaps over 2 eV the levels moved by 0.3% of the gap on average, the relaxation energies by 1.5% of their mean and the barriers by 5% of theirs. In narrower gaps those were 1.3%, 7% and 27%, the last mostly in a few cases. Cross-sections typically moved under twofold, but at worst by over 10⁵ (in Ge). By the later, fuller set of those repeats, about one in nine distances between the minima, and one in seven Huang–Rhys factors, moved by 10% or more. Searching 26 crossings in all coordinates changed their barriers by about 20% of their mean, and lowered 5 by over 0.1 eV. In a small cell, VASP's HSE06 repeated 172 sums of the two relaxation energies to 0.3% of their mean in the wider gaps, and to 0.5% in the narrower. In one more it ended in another electronic state, and was 55% higher. A barrier that rests on an extended curve is rough. Searching 61 defects again, with three times the random moves, found a lower state at 7 of their 183 stable charges (4%).", "definitions": "Q is the mass-weighted distance along the straight line from the higher charge's minimum (x = 0) to the lower's (x = 1). A charge's relaxation energy is its energy at the other's structure above its own minimum. Its phonon energy is from the cell's curvature along Q about that minimum, and its Huang–Rhys factor counts the phonons in its relaxation. A barrier on the curves is the least classical energy at which the two states meet, with the carrier at its band's edge. Tunnelling or a crossing off the line can make a real activation energy far lower, and a repulsive centre's field adds to it. Marcus's is (released − λ)²/4λ, for the mean relaxation energy λ, where the two are within twofold. A capture is inverted if it releases more than the final charge's relaxation energy. Light's energies are vertical ones, between the level and that band's edge. They're given where they lie in the gap and both charges keep the carrier on the defect, and don't show that it glows. A width is at half height, for a Gaussian. It takes one vibration along the line for all those in the cell, and so is narrower than they would give wherever soft and stiff ones both take part. A cross-section is for direct capture by many phonons alone, into one final structure, and is the coefficient over √(3kT/m), with the density-of-states mass. It leaves out capture through excited or hydrogen-like states, other vibrations, Auger capture and light, so a real one can be far larger. The carrier is taken to be in its band, though many oxides trap holes by themselves. A host's atom between the sites, with an empty site beside it, has sometimes just swung aside by about 1 Å, with its bonds whole. A small v is a vacancy.", "notes_with_values_in_HSE06_unless_they_name_another_method": ["Some of these results are doubtful; see the notes after them."], "band_gap_eV": {"HSE06": 7.82, "DD-r²SCAN": 10.58, "HISS": 8.97, "r²SCAN": 6.61}, "level_above_valence_band_eV": {"HSE06": 1.78, "DD-r²SCAN": 3.72, "HISS": 2.22, "r²SCAN": 1.09}, "distance_between_the_minima_u½Å": {"HSE06": 2.1, "DD-r²SCAN": 4.69, "HISS": 2.14, "r²SCAN": 2.37}, "longest_move_of_an_atom_Å": {"HSE06": 0.29, "DD-r²SCAN": 0.91, "HISS": 0.27, "r²SCAN": 0.35}, "part_of_each_relaxation_energy_from_ions_beyond_the_cell_eV": 0.33, "states": [{"charge": 1, "net_spin_μB": 2, "structure_in_HSE06": "One C lies 0.75 Å from a 4-fold site of Si, with 3 O at 1.27 to 1.28 Å. One B lies 0.36 Å from a 4-fold site of Si, with 4 O at 1.39 to 1.52 Å. Those two atoms are 4.07 Å apart.", "relaxation_energy_eV": {"HSE06": 1.11, "DD-r²SCAN": 1.74, "HISS": 1.31, "r²SCAN": 0.92}, "phonon_energy_meV": {"HSE06": 42, "DD-r²SCAN": 33, "HISS": 46, "r²SCAN": 31}, "Huang_Rhys_factor": {"HSE06": 21.0, "DD-r²SCAN": 46.0, "HISS": 24.0, "r²SCAN": 22.0}}, {"charge": 0, "net_spin_μB": 1, "structure_in_HSE06": "One C lies 0.67 Å from a 4-fold site of Si, with 3 O at 1.27 to 1.28 Å. One B lies on a 4-fold site of Si, with 4 O at 1.46 to 1.47 Å. Those two atoms are 3.79 Å apart.", "relaxation_energy_eV": {"HSE06": 1.33, "DD-r²SCAN": 2.96, "HISS": 1.58, "r²SCAN": 1.14}, "phonon_energy_meV": {"HSE06": 46, "DD-r²SCAN": 72, "HISS": 50, "r²SCAN": 37}, "Huang_Rhys_factor": {"HSE06": 25.0, "DD-r²SCAN": 39.0, "HISS": 28.0, "r²SCAN": 25.0}}], "electron_capture": {"reaction": "B_Si–C_Si(+1) + e⁻ → B_Si–C_Si(0)", "centre": "attractive", "energy_released_eV": {"HSE06": 6.04, "DD-r²SCAN": 6.86, "HISS": 6.76, "r²SCAN": 5.51}, "barrier_rests_on_an_extended_curve_in": "HSE06, DD-r²SCAN, HISS and r²SCAN", "barrier_on_the_curves_eV": {"HSE06": "over 2.5", "DD-r²SCAN": "over 2.5", "HISS": "over 2.5", "r²SCAN": "over 2.5"}, "Marcus's_barrier_eV": {"HSE06": "over 2.5", "DD-r²SCAN": 2.16, "HISS": "over 2.5", "r²SCAN": "over 2.5"}, "emitted_light_eV": {"HSE06": 4.71, "DD-r²SCAN": 3.9, "HISS": 5.17, "r²SCAN": 4.38}, "its_width_at_0_K_eV": {"HSE06": 0.69, "DD-r²SCAN": 0.54, "HISS": 0.76, "r²SCAN": 0.63}, "absorbed_light_that_frees_the_carrier_eV": {"HSE06": 7.15, "DD-r²SCAN": 8.6, "HISS": 8.07, "r²SCAN": 6.44}, "doubts_on_the_cross_section": "In HSE06 the capture releases over three times its relaxation energy, where one vibration gives far too little, and other routes usually take over. An attractive centre often captures much faster through its hydrogen-like states.", "direct_multiphonon_cross_section_at_300_K_cm²": {"HSE06": "under 1e-24", "HISS": "under 1e-24", "r²SCAN": "under 1e-24"}, "in_HSE06": {"coupling_eV_per_u½Å": 0.0015, "coupling_taken_at": "B_Si–C_Si(0)", "Sommerfeld_factor_at_300_K": 25.0}}, "hole_capture": {"reaction": "B_Si–C_Si(0) + h⁺ → B_Si–C_Si(+1)", "centre": "neutral", "energy_released_eV": {"HSE06": 1.78, "DD-r²SCAN": 3.72, "HISS": 2.22, "r²SCAN": 1.09}, "barrier_rests_on_an_extended_curve_in": "DD-r²SCAN and r²SCAN", "barrier_on_the_curves_eV": {"DD-r²SCAN": "1.5 to 2.4, by where the extension begins", "r²SCAN": 0.01}, "Marcus's_barrier_eV": {"HSE06": 0.07, "DD-r²SCAN": 0.2, "HISS": 0.1, "r²SCAN": 0.0}, "emitted_light_eV": {"HSE06": 0.67, "DD-r²SCAN": 1.98, "HISS": 0.9, "r²SCAN": 0.17}, "its_width_at_0_K_eV": {"DD-r²SCAN": 0.55, "HISS": 0.62}, "absorbed_light_that_frees_the_carrier_eV": {"HSE06": 3.11, "DD-r²SCAN": 6.68, "HISS": 3.8, "r²SCAN": 2.23}, "doubts_on_the_cross_section": "With the coupling at B_Si–C_Si(0) instead, HSE06 gives 4.2e-18 cm². A value over 1.0e-14 cm² passes what s-wave scattering allows at 300 K, so it only shows that the capture is very fast.", "direct_multiphonon_cross_section_at_300_K_cm²": {"HSE06": 2.6e-15, "HISS": 5.2e-16, "r²SCAN": 3.9e-14}, "its_range_among_the_hybrids_in_decades": 0.7, "in_HSE06": {"coupling_eV_per_u½Å": 0.043, "coupling_taken_at": "B_Si–C_Si(+1)", "Sommerfeld_factor_at_300_K": 1.0, "coefficient_at_300_K_cm³_per_s": 1.5e-08, "cross_section_cm²": {"150 K": 3e-15, "450 K": 2.8e-15}, "its_activation_energy_near_300_K_eV": 0.0}}, "agreement_between_methods": {"the_level_lies": {"in the gap's lower half": "HSE06, DD-r²SCAN, HISS and r²SCAN"}, "the_lower_barrier_on_the_curves_is": {"the hole's": "HSE06, HISS and r²SCAN"}, "the_electron's_capture_is": {"inverted": "HSE06, DD-r²SCAN, HISS and r²SCAN"}, "the_hole's_capture_is": {"inverted": "HSE06, DD-r²SCAN, HISS and r²SCAN"}, "range_of_λ_among_the_hybrids_as_percent_of_its_mean": 68}, "atoms_in_HSE06": {"orbital_that_takes_the_carrier": "By Löwdin's projections at x = 0.5 and one k-point, which can make like atoms differ, it has 76% on O7 (mostly p), 10% on O5 (mostly p) and 6% on O4 (mostly p), and 0% on the half of the atoms that is furthest from the defect.", "bonds_and_near_distances_that_change_most_Å_from_+1_to_0": ["O6–O7 2.07 → 2.37", "O4–B1 1.394 → 1.462", "O5–B1 1.399 → 1.465", "O6–Si2 1.647 → 1.584", "O7–B1 1.523 → 1.466", "Si1–O5 1.613 → 1.577", "Si2–O8 1.601 → 1.626"], "columns": "atom | place at x = 0, in Å from the defect's middle | move to x = 1, in Å | moments at x = 0 and 1, in μB | Bader charges likewise", "nearest_atoms": ["C1 | 0.79 -1.43 -1.22 | -0.05 0.05 0.05 | 0.00 0.00 | 2.49 2.50", "B1 | -0.79 1.43 1.22 | 0.00 -0.10 -0.22 | 0.03 0.03 | 2.46 2.45", "O1 | 1.16 -0.54 -2.04 | -0.02 0.02 0.02 | 0.00 0.00 | -1.42 -1.43", "O2 | 1.41 -1.58 -0.11 | -0.01 0.01 0.02 | 0.00 0.00 | -1.38 -1.39", "O3 | -0.22 -2.17 -1.48 | -0.04 0.03 0.03 | 0.00 0.00 | -1.40 -1.41", "O4 | -1.71 0.83 2.08 | 0.03 -0.07 -0.06 | 0.04 0.04 | -1.63 -1.62", "O5 | 0.53 1.59 1.66 | 0.01 -0.04 -0.09 | 0.07 0.00 | -1.60 -1.65", "O6 | -1.25 2.56 0.39 | -0.01 0.03 0.05 | 0.38 0.03 | -1.34 -1.63", "O7 | -0.71 0.61 -0.06 | -0.07 -0.28 -0.01 | 1.41 0.88 | -0.41 -0.86", "Si1 | 1.61 1.04 2.72 | -0.04 0.01 -0.06 | 0.00 0.00 | 3.35 3.34", "Si2 | -2.17 3.20 -0.81 | 0.05 -0.02 0.06 | 0.01 0.00 | 3.35 3.34", "O8 | -3.10 4.32 -0.15 | 0.00 0.04 -0.06 | 0.01 0.00 | -1.67 -1.68"]}, "curves_in_HSE06": {"columns": "x | Q in u½Å | the cell's energy in eV above its own minimum, of B_Si–C_Si(+1) | of B_Si–C_Si(0). Brackets mark a point that the curve leaves out, as one charge's electrons are changing their state there or before it, and a dash one that wasn't obtained.", "points": ["-1.50 | -3.14 | 2.621 | (6.300)", "-1.13 | -2.37 | 1.419 | 4.770", "-0.76 | -1.60 | 0.619 | 3.205", "-0.40 | -0.83 | 0.159 | 1.973", "0.00 | 0.00 | 0.000 | 0.994", "0.25 | 0.52 | 0.057 | 0.558", "0.50 | 1.05 | 0.216 | 0.252", "0.75 | 1.57 | 0.461 | 0.065", "1.00 | 2.10 | 0.781 | 0.000", "1.37 | 2.88 | 1.396 | 0.157", "1.72 | 3.61 | 2.170 | 0.605", "2.09 | 4.39 | (3.198) | 1.400", "2.48 | 5.21 | – | 2.597"]}, "host_crystal": {"primitive_cell_Å": ["4.9192 0.0000 0.0000", "-2.4596 4.2602 0.0000", "0.0000 0.0000 5.4160"], "supercell_matrix": [[-2, 1, 0], [-2, -3, 0], [2, 1, 2]], "nearest_image_Å": 13, "means_over_directions_in_r²SCAN": {"optical_permittivity": 2.4, "static_permittivity": 4.5, "mean_longitudinal_optical_phonon_meV": 124}, "masses_of_one_band_and_valley_in_HSE06": {"electron": {"density_of_states": 0.49, "harmonic_mean": 0.49}, "hole": {"density_of_states": 4.2, "harmonic_mean": 3.0}}}, "notes_on_the_results": {"notes_with_values_in_HSE06_unless_they_name_another_method": ["The search for starts, in HSE06 or r²SCAN, met a state well under its own lowest B_Si–C_Si(+1), at this charge or another, in which the host had rearranged further or another defect had formed. That state wasn't taken as a start.", "This B_Si–C_Si(0) lies 1.04 eV above the lowest that was found at that charge, and so is metastable. The level between the two charges' lowest states is at 0.74 eV from the valence band's edge.", "In DD-r²SCAN an atom ended over 0.25 Å from its start, so the values are for another structure than HSE06's.", "In DD-r²SCAN the range of the hole's barrier includes an extension from a point at which two orbitals seem to mix, which tends to be too high.", "In DD-r²SCAN an atom moves by over 0.6 Å, so one straight vibration describes the change only roughly.", "A level that involves a strongly relaxed state can depend on the cell. "]}, "run_times": ["HSE06 relaxation and search for lower electronic states in our DFT code, 4 runs (144 atoms): 25 to 45 s each on one H100.", "HSE06 in our DFT code: both charges' relaxations, the points of both curves, and the searches for lower electronic states (144 atoms): 209 s on one H100.", "HSE06 relaxation of the perfect supercell, and band edges in the primitive cell, in our DFT code (144 atoms): 15 s on one H200.", "HSE06 electron–phonon couplings with the band edges in our DFT code (144 atoms): 160 s on one H100.", "DD-r²SCAN in our DFT code: both charges' relaxations, the points of both curves, and the searches for lower electronic states (144 atoms): 436 s on one H100.", "DD-r²SCAN relaxation of the perfect supercell, and band edges in the primitive cell, in our DFT code (144 atoms): 14 s on one H200.", "HISS in our DFT code: both charges' relaxations, the points of both curves, and the searches for lower electronic states (144 atoms): 268 s on one H100.", "HISS relaxation of the perfect supercell, and band edges in the primitive cell, in our DFT code (144 atoms): 24 s on one H200.", "r²SCAN in our DFT code: both charges' relaxations, the points of both curves, and the searches for lower electronic states (144 atoms): 863 s on 32 vCPUs (AMD EPYC 9755).", "r²SCAN relaxation of the perfect supercell, and band edges in the primitive cell, in our DFT code (144 atoms): 10 s on 32 vCPUs (AMD EPYC)."]}